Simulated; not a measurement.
{"fragment": "CHCHCHCHC", "formula": "C5H4", "face": "TiN(100)", "about": "Part of a network of reactions for the thermal atomic layer deposition of TiN on itself. The slab was cut from the crystal at rev-vdW-DF2's lattice (a = 4.230 Å), and is 6.4 Å thick, with its lowest 50% of atoms held and N and Ti outermost. In rev-vdW-DF2 it had the lowest surface energy of 6 endings with the film's own formula, of 6 low-index faces that aren't polar, each in its smallest cell. In rev-vdW-DF2's tests of this slab with Cl, CO and an adatom, a finer k-mesh than the energies' moved an energy of adsorption by up to 0.03 eV (1.4%), a wider cell (where the site was the same) by 0.010 eV (0.5%), and more held layers by 0.12 eV (6.2%), where the percentages are of those energies' mean size. Its low work function can bring the program's warning of density in the vacuum, but 7.5 Å more vacuum moved the energies of NH₃, NH₂ and Br by under 0.001 eV (0.1% of their binding). Vibrations are taken on a rigid slab, so by the reduced mass the stretch of a bond to one of its N, other than H's, can be a quarter or more too low.", "method": "Plane-wave PAW DFT. rev-vdW-DF2 made the structures and vibrations, from starts that learned potentials proposed, and r²SCAN+rVV10, optB88-vdW and RPBE are single points on those structures. optB88-vdW is close kin to rev-vdW-DF2, so their agreement shows little, and RPBE has no dispersion, so it binds large fragments too weakly. A star marks what is adsorbed. Each fragment is alone in its cell on a clean face, where a film that grows is crowded and rough. Energies are electronic, with no zero-point energy unless they say so. The slab is Ti48N48, with its lowest 48 atoms held, in a cell of 1.07 nm² by 25 Å, with a dipole correction. Its k-mesh is 2×2 shifted for structures and 3×3 for energies, which are extrapolated from a Gaussian smearing of 0.2 eV. Each energy had a search for lower electronic states. rev-vdW-DF2's also tested for a magnet, and the other methods have spin only where it found one. Free molecules and solids were relaxed in rev-vdW-DF2 too, in cells and meshes of their own, and each method has one cutoff for them and the slab. Atoms count as bonded within 1.22 times the sum of their covalent radii plus 0.1 Å, and hollows of different stacking aren't told apart. Wavenumbers are with the slab held still, so by the reduced mass the stretch of a bond to one of its atoms is too low, by up to about half where that atom is much the lighter.", "search": "The learned potential PET-MAD relaxed 112 starts, which were made by docking it at random sites. It then tried 96 changes to the lowest. Another learned potential relaxed 144 more starts. DFT relaxed 5 of the proposed structures.", "known_errors": ["Against 9 binding energies of H, O and small molecules on Ru, Rh and Ir, derived from measurements, the mean absolute error was 0.33 eV (29% of the mean size) in rev-vdW-DF2, 0.49 (43%) in r²SCAN+rVV10, 0.33 (29%) in optB88-vdW and 0.29 (25%) in RPBE. In rev-vdW-DF2, all of them were too strong. RPBE's error is mostly that of NH₃ and two alkanes, which it binds too weakly or not at all. In rev-vdW-DF2, 7 differences between them of over 0.2 eV (0.61 on average) were 25% off, and 100% had the right sign. So rev-vdW-DF2 missed our pass mark (0.2 eV and 25%, with differences under 50% off and 85% right in sign). Trends between faces are barely tested. No measured case had a halogen, a precursor or a large ligand, or was on Mo or a compound.", "A random 75 early fragments were searched again, about three times as hard and from another seed. In rev-vdW-DF2 that found a state over 0.1 eV lower (3% of a mean formation energy) in 6 of them, by at most 0.8 eV. The larger ones among them had had about 50 to 65 starts on PET-MAD, where later ones have 112."], "first_starts_that_became_something_else_on_PET-MAD": {"cyclo[CCHCHCHCH]*": 14, "CHCHC* + C2H2*": 2, "cyclo[CH(CHC)CHCH]*": 2, "cyclo[CCH(CHCH)CH]*": 2, "others": 3}, "formation_energy_eV": {"reaction": "5 CH4(g) → CHCHCHCHC* + 8 H2(g)", "rev-vdW-DF2": 7.67, "r²SCAN+rVV10": 8.28, "optB88-vdW": 7.51, "RPBE": 9.15, "range": "1.64 eV, 20% of their mean size (0.77 eV without RPBE)", "signs": "agree"}, "in_rev-vdW-DF2": {"bonded": "C to 1 N and 2 Ti; C to 1 Ti (×2)", "bonds_to_the_slab_Å": {"C1–N(s)": [1.4], "C1–Ti(s)": [2.06, 2.28], "C2–Ti(s)": [2.44], "C8–Ti(s)": [2.12]}, "own_bonds_Å": {"C1–C2": 1.42, "C2–H3": 1.1, "C2–C4": 1.41, "C4–H5": 1.09, "C4–C6": 1.42, "C6–H7": 1.1, "C6–C8": 1.37, "C8–H9": 1.1}, "bader_charge_e": -0.75, "bader_charges_e": {"C1": -0.07, "C2": -0.14, "H3": 0.01, "C4": -0.05, "H5": 0.0, "C6": -0.04, "H7": -0.01, "C8": -0.42, "H9": -0.03}, "work_function_eV": {"clean": 3.17, "with_it": 3.7}, "d_band_centre_of_the_bonded_atoms_when_clean_eV": 0.79, "largest_move_of_a_slab_atom_Å": 0.27, "wavenumbers_cm-1": "79 141 149 257 310 380 427 488 566 634 673 792 826 896 931 944 1120 1183 1286 1300 1395 1447 1497 2924 2960 2989 3040", "poses_and_their_eV_above_it_on_the_structures_mesh": [["C to 1 N and 2 Ti; C to 1 Ti (×2)", 0.0], ["C to 1 N and 2 Ti; C to 1 Ti (×3); H to 1 Ti", 0.04], ["C to 1 N and 2 Ti; C to 1 Ti (×2)", 0.05], ["C to 1 N and 2 Ti; C to 1 Ti; C to 1 N and 1 Ti", 0.12]], "structure_Å": "C1 0.00 0.00 1.23; C2 0.48 -0.87 2.24; H3 -0.32 -1.53 2.60; C4 1.67 -0.99 2.97; H5 1.64 -1.79 3.72; C6 2.80 -0.13 3.06; H7 3.38 -0.27 3.99; C8 3.20 0.82 2.16; H9 4.05 1.43 2.53; Ti(s) 1.04 -1.60 -0.03; Ti(s) -1.59 0.12 -0.07; N(s) 0.67 0.61 0.17; Ti(s) 2.79 1.01 0.09"}, "run_times": ["a search for a fragment's poses with the learned potential PET-MAD (105 atoms): 1,068 s on 16 vCPUs (Intel Xeon).", "relaxations with a learned potential, and not DFT (105 atoms): 21 s on one shared H100.", "rev-vdW-DF2 relaxation of a slab, 6 runs (96 to 105 atoms): 72 to 493 s each on 16 vCPUs (AMD EPYC, Intel Xeon).", "rev-vdW-DF2 single point on a slab, with a search for lower electronic states, 4 runs (96 to 105 atoms): 53 to 389 s each on 16 vCPUs (AMD EPYC, Intel Xeon).", "r²SCAN+rVV10 single point on a slab, with a search for lower electronic states, 2 runs (96 to 105 atoms): 141 to 154 s each on 16 vCPUs (AMD EPYC).", "optB88-vdW single point on a slab, with a search for lower electronic states, 2 runs (96 to 105 atoms): 53 to 106 s each on 16 vCPUs (AMD EPYC, Intel Xeon).", "RPBE single point on a slab, with a search for lower electronic states, 2 runs (96 to 105 atoms): 42 to 125 s each on 16 vCPUs (AMD EPYC, Intel Xeon).", "rev-vdW-DF2 force constants of an adsorbate by finite differences in the DFT code, 2 runs (105 atoms): 428 to 554 s each on 16 vCPUs (AMD EPYC)."]}